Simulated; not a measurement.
{"formula": "Y12Co6Ga", "space_group": "Im-3", "property": "magnetic moments under pressure", "method": {"name": "r²SCAN, from cells of slightly less and more volume with the shape and atoms relaxed, at 0 K", "program": "dft", "known_error": "In our tests of r²SCAN on three strongly magnetic metals, the net moment's fall with pressure was within 12% of the measured one in two of them, but three times too small in YFe₂, and in 29 crystals whose d ln m/d ln V was 1 or more, another meta-GGA found no magnetic order in half, and typically differed by a factor of two in the rest."}, "notes": ["The remaining notes are on the crystal's structure and ground state.", "r²SCAN puts the magnetic metals Cr, Fe and Co too low in energy beside many of their compounds, so one that has been made can seem unstable, most of all where that element is among its competing phases.", "r²SCAN can give a metal moments that are too large, or that the real one lacks, and can choose the wrong order."], "structure": {"cell": {"a": 9.683}, "sites": [["Y", "24g", 0, 0.1907, 0.2998], ["Co", "12e", 0.1118, 0, 0.5], ["Ga", "2a", 0, 0, 0]], "relaxed_in": "r²SCAN", "starting_structure": "a calculated one from the Alexandria database"}, "values": {"log_moment_slope_with_log_volume": 2.95, "hydrostatic_bulk_modulus_GPa": 52.0}, "ground_state": {"method": "r²SCAN", "program": "dft", "energy_above_hull_meV_per_atom": 29, "magnetic_order": "ferrimagnetic"}, "notes_on_the_results": {"notes": ["With 2% less and more volume (steps of 0.02 in ln V), and the shape and atoms relaxed, in the same magnetic order, the pressure changes by +1.08 and −1.00 GPa, which is a bulk modulus of 52.0 GPa.", "The integral of the spin density's size, which is 0.61 μB per atom, changes by −6.17% when squeezed and by +5.65% when stretched, so d ln m/d ln V is 2.95. The net moment changes by −0.090 and +0.121 μB per formula unit."]}, "run_times": {"this_property": ["r²SCAN relaxation in a fixed cell, 3 runs (19 atoms, 6×6×6 k-mesh, spin-polarised): from 49 s (3 steps) to 55 s (4 steps) on 16 vCPUs (AMD EPYC), summing to 2.6 min."]}}